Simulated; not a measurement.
{"formula": "Li5CrCl8", "space_group": "Cmmm", "property": "infrared spectrum", "method": {"name": "r²SCAN+U (U = 1 eV on Cr), from the harmonic vibrations at Γ and the Born charges, with those charges from Berry phases, and with the electronic permittivity in HSE06", "program": "dft", "known_error": "In our tests of r²SCAN on 200 measured infrared and Raman lines of 41 crystals, half of the frequencies were within 1.6% and nine in ten within 7%, soft ones worst, but no intensity was compared with a measurement; none of those tests was on a magnet."}, "notes": ["By symmetry, the optical modes are 5Ag + 4B1g + 4B2g + 5B3g, seen in Raman spectra alone; 6B1u + 6B2u + 7B3u, seen in infrared spectra alone; and 2Au, seen in neither.", "Only a few kinds of bond are examined in naming a mode's motion, so it may also stretch others.", "The lines are at their harmonic, transverse frequencies. Stability away from Γ wasn't calculated. Intensities are areas, averaged over directions and for a mole of the formula as it's written. A relative one has the largest as 100, and is null where symmetry forbids the line. Brackets give the direction of the field that is absorbed. Only the main shares of the kinetic energy are given.", "The remaining notes are on the crystal's structure and ground state.", "In our tests on five chlorides and bromides, the gap in r²SCAN with a U was up to 1.5 eV too narrow.", "r²SCAN+U can choose the wrong magnetic order, or give one to a crystal that really has none."], "caution": "Some of these results are doubtful; see the notes after them.", "structure": {"cell": {"a": 7.239, "b": 10.158, "c": 7.229}, "sites": [["Li", "2a", 0, 0, 0], ["Li", "8m", 0.25, 0.25, 0.233], ["Cr", "2d", 0, 0, 0.5], ["Cl", "4i", 0, 0.2482, 0], ["Cl", "4j", 0, 0.233, 0.5], ["Cl", "8o", 0.2303, 0, 0.2683]], "relaxed_in": "r²SCAN+U (U = 1 eV on Cr)", "starting_structure": "a calculated one from the Materials Project"}, "values": {"infrared_active_lines": 19, "strongest_line_cm-1": 224, "its_intensity_km_per_mol": 765, "total_intensity_km_per_mol": 3980, "highest_polar_longitudinal_frequency_cm-1": 398, "lines": [{"frequency_cm-1": 90, "symmetry": "B3u (∥ a)", "relative_intensity": 6, "raman_active": false, "kinetic_energy": "Cl 74%, Li 17%"}, {"frequency_cm-1": 102, "symmetry": "B2g", "relative_intensity": null, "raman_active": true, "kinetic_energy": "Cl 99%", "motion": "turns CrCl₆ groups"}, {"frequency_cm-1": 107, "symmetry": "B3g", "relative_intensity": null, "raman_active": true, "kinetic_energy": "Cl 96%", "motion": "turns CrCl₆ groups"}, {"frequency_cm-1": 112, "symmetry": "B1g", "relative_intensity": null, "raman_active": true, "kinetic_energy": "Cl 99%", "motion": "turns CrCl₆ groups"}, {"frequency_cm-1": 123, "symmetry": "Ag", "relative_intensity": null, "raman_active": true, "kinetic_energy": "Cl 100%"}, {"frequency_cm-1": 128, "symmetry": "B3g", "relative_intensity": null, "raman_active": true, "kinetic_energy": "Cl 79%, Li 21%"}, {"frequency_cm-1": 131, "symmetry": "B1u (∥ c)", "relative_intensity": 7, "raman_active": false, "kinetic_energy": "Cl 68%, Li 22%"}, {"frequency_cm-1": 131, "symmetry": "B2u (∥ b)", "relative_intensity": 0, "raman_active": false, "kinetic_energy": "Cl 86%"}, {"frequency_cm-1": 133, "symmetry": "B3u (∥ a)", "relative_intensity": 0, "raman_active": false, "kinetic_energy": "Cl 85%", "motion": "bends CrCl₆ groups"}, {"frequency_cm-1": 162, "symmetry": "B1u (∥ c)", "relative_intensity": 6, "raman_active": false, "kinetic_energy": "Cl 89%", "motion": "bends CrCl₆ groups"}, {"frequency_cm-1": 169, "symmetry": "Au", "relative_intensity": null, "raman_active": false, "kinetic_energy": "Cl 100%", "motion": "bends CrCl₆ groups"}, {"frequency_cm-1": 176, "symmetry": "B1g", "relative_intensity": null, "raman_active": true, "kinetic_energy": "Cl 83%, Li 17%"}, {"frequency_cm-1": 181, "symmetry": "B3u (∥ a)", "relative_intensity": 0, "raman_active": false, "kinetic_energy": "Cl 75%, Cr 18%", "motion": "bends CrCl₆ groups"}, {"frequency_cm-1": 188, "symmetry": "B3g", "relative_intensity": null, "raman_active": true, "kinetic_energy": "Cl 72%, Li 28%"}, {"frequency_cm-1": 190, "symmetry": "B2u (∥ b)", "relative_intensity": 38, "raman_active": false, "kinetic_energy": "Li 51%, Cl 38%"}, {"frequency_cm-1": 190, "symmetry": "Ag", "relative_intensity": null, "raman_active": true, "kinetic_energy": "Cl 99%", "motion": "bends CrCl₆ groups"}, {"frequency_cm-1": 191, "symmetry": "B2g", "relative_intensity": null, "raman_active": true, "kinetic_energy": "Li 93%"}, {"frequency_cm-1": 200, "symmetry": "B1u (∥ c)", "relative_intensity": 26, "raman_active": false, "kinetic_energy": "Cl 76%", "motion": "bends CrCl₆ groups"}, {"frequency_cm-1": 201, "symmetry": "B3u (∥ a)", "relative_intensity": 0, "raman_active": false, "kinetic_energy": "Li 80%, Cl 20%"}, {"frequency_cm-1": 207, "symmetry": "Au", "relative_intensity": null, "raman_active": false, "kinetic_energy": "Li 100%"}, {"frequency_cm-1": 211, "symmetry": "B3g", "relative_intensity": null, "raman_active": true, "kinetic_energy": "Li 67%, Cl 33%"}, {"frequency_cm-1": 212, "symmetry": "B1g", "relative_intensity": null, "raman_active": true, "kinetic_energy": "Cl 89%", "motion": "bends CrCl₆ groups"}, {"frequency_cm-1": 224, "symmetry": "B3u (∥ a)", "relative_intensity": 100, "raman_active": false, "kinetic_energy": "Li 74%, Cl 25%"}, {"frequency_cm-1": 226, "symmetry": "B1u (∥ c)", "relative_intensity": 73, "raman_active": false, "kinetic_energy": "Li 54%, Cl 46%"}, {"frequency_cm-1": 227, "symmetry": "B2u (∥ b)", "relative_intensity": 82, "raman_active": false, "kinetic_energy": "Cl 52%, Li 44%"}, {"frequency_cm-1": 230, "symmetry": "B2g", "relative_intensity": null, "raman_active": true, "kinetic_energy": "Cl 77%, Li 23%", "motion": "stretches Cr–Cl antisymmetrically"}, {"frequency_cm-1": 234, "symmetry": "Ag", "relative_intensity": null, "raman_active": true, "kinetic_energy": "Cl 97%", "motion": "stretches Cr–Cl antisymmetrically"}, {"frequency_cm-1": 240, "symmetry": "B2u (∥ b)", "relative_intensity": 29, "raman_active": false, "kinetic_energy": "Li 89%"}, {"frequency_cm-1": 243, "symmetry": "B1g", "relative_intensity": null, "raman_active": true, "kinetic_energy": "Li 71%, Cl 29%"}, {"frequency_cm-1": 247, "symmetry": "B3g", "relative_intensity": null, "raman_active": true, "kinetic_energy": "Li 81%, Cl 19%"}, {"frequency_cm-1": 250, "symmetry": "B1u (∥ c)", "relative_intensity": 81, "raman_active": false, "kinetic_energy": "Li 77%"}, {"frequency_cm-1": 254, "symmetry": "B3u (∥ a)", "relative_intensity": 39, "raman_active": false, "kinetic_energy": "Li 60%, Cl 23%, Cr 17%"}, {"frequency_cm-1": 257, "symmetry": "B2g", "relative_intensity": null, "raman_active": true, "kinetic_energy": "Li 84%, Cl 16%"}, {"frequency_cm-1": 283, "symmetry": "Ag", "relative_intensity": null, "raman_active": true, "kinetic_energy": "Cl 99%", "motion": "stretches Cr–Cl symmetrically"}, {"frequency_cm-1": 303, "symmetry": "B2u (∥ b)", "relative_intensity": 17, "raman_active": false, "kinetic_energy": "Cr 40%, Li 31%, Cl 29%", "motion": "stretches Cr–Cl antisymmetrically"}, {"frequency_cm-1": 341, "symmetry": "B1u (∥ c)", "relative_intensity": 3, "raman_active": false, "kinetic_energy": "Cr 54%, Cl 29%, Li 17%", "motion": "stretches Cr–Cl antisymmetrically"}, {"frequency_cm-1": 350, "symmetry": "Ag", "relative_intensity": null, "raman_active": true, "kinetic_energy": "Li 95%"}, {"frequency_cm-1": 373, "symmetry": "B3u (∥ a)", "relative_intensity": 11, "raman_active": false, "kinetic_energy": "Cr 40%, Li 38%, Cl 22%", "motion": "stretches Cr–Cl antisymmetrically"}, {"frequency_cm-1": 388, "symmetry": "B2u (∥ b)", "relative_intensity": 3, "raman_active": false, "kinetic_energy": "Li 73%, Cr 19%"}]}, "ground_state": {"method": "r²SCAN+U", "program": "dft", "energy_above_hull_meV_per_atom": 0, "magnetic_order": "ferromagnetic", "kind_of_order_is_decided_in_this_method": false}, "notes_on_the_results": {"notes": ["Those differ slightly, which adds to the error of any difference between the runs, and can by itself fail a check.", "The field's k-mesh was a little too coarse. So HSE06's response is corrected by half of the change that PBEsol+U shows from that mesh to a converged one, since HSE06's electronic permittivity changed by about that share in our tests. Uncorrected, the mean electronic permittivity is 2.95. In our tests HSE06's electronic permittivity was 5% below the measured one in MnO, and 7 to 25% below PBEsol+U's in four oxides.", "The second strongest line, at 227 cm⁻¹, is 82% as strong as the strongest, so a small error could make them change places.", "The Born charges, as means over directions and each element's atoms, are 1.15 for Li, 2.32 for Cr and −1.01 for Cl. A line's dipole needn't follow from the mean Born charges, since their principal values run from 0.70 to 1.48 for Li and from −1.40 to −0.59 for Cl.", "The remaining notes are on the crystal's structure and ground state.", "The magnetic order is undecided, since the lowest states are too close to rank with confidence.", "The gap depends on the order: in r²SCAN+U and on the same k-points, another state, with opposed spins and no net moment, has a gap that is 0.07 eV wider."]}, "run_times": {"this_property": ["r²SCAN+U finite-difference Γ-point phonons with their ground state (14 atoms, 48 k-points, spin-polarised): 62 s on 16 vCPUs (AMD EPYC).", "r²SCAN+U single point with Berry-phase polarisation, 11 runs (14 atoms, 4×4×4 k-mesh, spin-polarised): 11 to 32 s each on 4 vCPUs, summing to 4.0 min.", "r²SCAN+U single point with Berry-phase polarisation, 7 runs (14 atoms, 4×4×4 k-mesh, spin-polarised): 7 to 17 s each on 16 vCPUs, summing to 83 s.", "HSE06 single point (14 atoms, 8 k-points, spin-polarised): 12 s on 16 vCPUs (Intel Xeon).", "HSE06 DFPT permittivity and Born charges with their ground state (14 atoms, 8 k-points, spin-polarised): 6.7 min on 16 vCPUs (AMD EPYC).", "PBEsol+U single point (14 atoms, 48 k-points, spin-polarised): 10 s on 4 vCPUs (AMD EPYC).", "PBEsol+U single point (14 atoms, 144 k-points, spin-polarised): 13 s on 4 vCPUs (AMD EPYC).", "PBEsol+U single point with band energies, 2 runs (14 atoms, 144 k-points, spin-polarised): 7 s (bands at 32 k-points) and 12 s (bands at 57 k-points) on 16 vCPUs (AMD EPYC).", "PBEsol+U single point with band energies (14 atoms, 144 k-points, bands at 10 k-points, spin-polarised): 21 s on 4 vCPUs (AMD EPYC).", "PBEsol+U DFPT permittivity and Born charges with their ground state (14 atoms, 8 k-points, spin-polarised): 54 s on 4 vCPUs (AMD EPYC).", "PBEsol+U DFPT permittivity and Born charges with their ground state (14 atoms, 60 k-points, further k-points of its own for the field's response, spin-polarised): 29 s on 16 vCPUs (AMD EPYC).", "Together these used 3.1 vCPU-hours."]}}